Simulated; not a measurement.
{"formula": "U2RuGa8", "space_group": "P4/mmm", "property": "magnetic ground state among collinear orders", "method": {"name": "r²SCAN", "program": "dft", "known_error": "On compounds of Ce, Yb and the actinides in our tests, it told rightly whether a magnet has a net moment or is an antiferromagnet in 29 of 41, and gave moments to 30 of 43 that have no magnetic order."}, "notes": ["The moments are spins alone, and a site's is that within a sphere whose radius is about 0.4 of its atom's shortest bond.", "The values with spin–orbit coupling rest on a further run, with no atom moved and the spins started along c. All the others leave it out.", "A partly filled 5f shell has several states in r²SCAN, and a calculation can end in one that is up to 0.1 eV per atom above the lowest, with another gap and another ranking of the magnetic orders. In our tests, r²SCAN's volumes for metals with moments on uranium ran from 4% too small to 7% too large.", "The moments on uranium are the spins alone, without the orbital moment, which opposes the spin and is usually as large or larger. The real moments on uranium, and their order, may be quite different, and in many such metals they vanish.", "The fillings of the 5f orbitals in these states weren't compared, so some of the difference between them may not be a coupling of the spins.", "DFT can miss strong correlation in the 5f bands of uranium, so the real states at the Fermi level may be quite different.", "r²SCAN can give a metal moments that are too large, or that the real one lacks, and can choose the wrong order."], "caution": "Some of these results are doubtful; see the notes after them.", "structure": {"cell": {"a": 4.277, "c": 11.159}, "sites": [["U", "2g", 0, 0, 0.3082], ["Ru", "1a", 0, 0, 0], ["Ga", "2e", 0, 0.5, 0.5], ["Ga", "2h", 0.5, 0.5, 0.3065], ["Ga", "4i", 0, 0.5, 0.1204]], "relaxed_in": "r²SCAN", "starting_structure": "a measured one from the Crystallography Open Database"}, "values": {"magnetic_order": "antiferromagnetic", "kind_of_order_is_decided_in_this_method": true, "net_moment_μB_per_formula_unit": 0.0, "site_moments_μB": {"U": [2.21, -2.21], "Ru": [0.21, -0.21]}, "with_spin_orbit": {"sizes_of_spin_moments_μB": {"U": 2.05, "Ru": 0.19}}, "without_it_on_the_same_k_points": {"sizes_of_spin_moments_μB": {"U": 2.21, "Ru": 0.21}}, "list_of_orders": [{"order": "the ground state's order (spins opposed in all of the U–U pairs at 4.29 Å and none at 6.87 Å)", "energy_meV_per_magnetic_atom": -118}, {"order": "spins opposed in all of the U–U pairs at 4.29 Å and all at 6.87 Å", "energy_meV_per_magnetic_atom": -112}, {"order": "spins opposed in 4/5 of the U–U pairs at 4.29 Å and none at 6.87 Å", "energy_meV_per_magnetic_atom": -90}, {"order": "spins opposed in 4/5 of the U–U pairs at 4.29 Å and all at 6.87 Å", "energy_meV_per_magnetic_atom": -72}, {"order": "parallel spins", "energy_meV_per_magnetic_atom": 0}]}, "measured": ["Measurements find no magnetic order, down to 1.9 K, by magnetic susceptibility, on a single crystal (Troć et al., Physica B, 2005)."], "ground_state": {"method": "r²SCAN", "program": "dft", "energy_above_hull_meV_per_atom": 0}, "notes_on_the_results": {"notes": ["By their coarse meshes of k-points, the list's energies can be several meV off.", "Spins are opposed in all of the U–U pairs at 4.28 Å and in none at 6.05 Å. The spins form (111) layers 1.1 to 1.8 Å apart, two up and two down.", "This is the lowest state found from 13 collinear starts. The list's distances and energies, per U, are from rougher runs with fewer k-points, on the structure relaxed from parallel spins. With the two compared states relaxed and with the full k-points, this state lies 117 meV per U below parallel spins. The list leaves out further states, from −42 up."]}}